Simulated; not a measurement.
{"formula": "Na2PbUF8", "space_group": "Pmmm", "property": "Bader charges", "method": {"name": "r²SCAN+U (U = 1 eV on uranium), with Bader's analysis of the density", "program": "our DFT code", "known_error": "In our tests on over 100 crystals, our DFT code's and VASP's mean charges of an element differed by 0.01 e in the median, and by about 0.3 e at most, in perchlorates, where our DFT code's match a calculation with all the electrons."}, "notes": ["Sites are numbered by element in the order of the structure's list, and are given only where an element's atoms differ by 0.05 e or more.", "A Bader charge is not an oxidation state: in a salt it's usually smaller, and in an alloy it also counts how the atoms share the space.", "Our own script averages the atoms' charges, and gives any maximum of the density on a bond between two like atoms of a non-metal or metalloid to those atoms.", "The values leave out spin–orbit coupling.", "The remaining notes are on the crystal's structure and ground state.", "The ground state's moments on uranium are the spins alone, without the orbital moments that spin–orbit coupling brings. The real moments on uranium, and their order, may be quite different, or they may vanish.", "In our tests on UO₂, CeO₂ and CeF₃, the gap in r²SCAN+U was about 1 to 3 eV too narrow (against the measured gaps in Chen and Kaltsoyannis, J. Phys. Chem. C 126, 11426, 2022; Lukens et al., Chemical Science, 2023; and Itoh et al., Journal of Luminescence, 2009).", "With spin–orbit coupling a gap in r²SCAN+U is usually too narrow, so it needn't be nearer the real one than the gap without.", "r²SCAN+U can choose the wrong magnetic order, or give one to a crystal that really has none."], "structure": {"cell": {"a": 4.012, "b": 5.616, "c": 7.987}, "sites": [["Na", "2q", 0, 0, 0.232], ["Pb", "1f", 0.5, 0.5, 0], ["U", "1h", 0.5, 0.5, 0.5], ["F", "2m", 0, 0.2448, 0], ["F", "2n", 0, 0.2764, 0.5], ["F", "4v", 0.5, 0.2555, 0.2811]], "relaxed_in": "r²SCAN+U (U = 1 eV on uranium)", "starting_structure": "a calculated one from the Alexandria database"}, "values": {"mean_charges_e": {"Na": 0.92, "Pb": 1.62, "U": 2.88, "F": -0.79}, "charges_of_unlike_sites_e": {"F1": -0.83, "F2": -0.79, "F3": -0.78}, "mean_basin_volumes_Å3": {"Na": 8.7, "Pb": 20.7, "U": 16.2, "F": 15.5}}, "ground_state": {"method": "r²SCAN+U", "program": "our DFT code", "energy_above_hull_meV_per_atom": 35, "magnetic_order": "antiferromagnetic"}, "run_times": {"this_property": ["Our DFT code, r²SCAN+U single point with Bader charges (24 atoms, 120 k-points, spin-polarised): 37 s on 16 vCPUs (Intel Xeon)."]}}